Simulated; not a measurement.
{"formula": "Ba7LaRh3", "space_group": "R3m", "property": "Bader charges", "method": {"name": "r²SCAN+rVV10, with Bader's analysis of the density", "program": "our DFT code", "known_error": "In our tests on over 100 crystals, our DFT code's and VASP's mean charges of an element differed by 0.01 e in the median, and by about 0.3 e at most, in perchlorates, where our DFT code's match a calculation with all the electrons."}, "notes": ["Sites are numbered by element in the order of the structure's list, and are given only where an element's atoms differ by 0.05 e or more.", "A Bader charge is not an oxidation state: in a salt it's usually smaller, and in an alloy it also counts how the atoms share the space.", "Our own script averages the atoms' charges, and gives any maximum of the density on a bond between two like atoms of a non-metal or metalloid to those atoms.", "Electrons between the atoms, as in an electride, count as an atom's unless the density has a maximum there."], "caution": "The crystal's structure or ground state is in some doubt; see the notes after the results.", "values": {"mean_charges_e": {"Ba": 0.7, "La": 0.83, "Rh": -1.8}, "charges_of_unlike_sites_e": {"Ba1": 0.8, "Ba2": 0.69, "Ba3": 0.68}, "mean_basin_volumes_Å3": {"Ba": 44.9, "La": 41.8, "Rh": 39.3}, "electrons_outside_the_atoms_per_formula_unit": 0.36}, "structure": {"cell": {"a": 8.824, "c": 21.532}, "sites": [["Ba", "3a", 0, 0, 0], ["Ba", "9b", 0.163, 0.837, 0.3255], ["Ba", "9b", 0.1695, 0.8305, 0.8191], ["La", "3a", 0, 0, 0.4685], ["Rh", "9b", 0.1751, 0.8249, 0.0772]], "relaxed_in": "r²SCAN+rVV10", "starting_structure": "a calculated one from the Alexandria database"}, "ground_state": {"method": "r²SCAN+rVV10", "program": "our DFT code", "energy_above_hull_meV_per_atom": 41, "magnetic_order": "none"}, "notes_on_the_results": {"notes": ["The density has maxima away from the nuclei, whose 0.36 electrons per formula unit belong to no atom.", "The basins leave out 2% of the cell, where the density is under 0.001 electrons per bohr³ or belongs to no atom.", "The remaining notes are on the crystal's structure and ground state.", "The crystal's relaxation moved far from the starting structure.", "The crystal's relaxation began in space group Cm with 11 atoms in the primitive cell, and ended within 0.03 Å of the higher symmetry of space group R3m."]}, "run_times": {"this_property": ["Our DFT code, r²SCAN+rVV10 single point with Bader charges (11 atoms, 192 k-points): 44 s on 16 vCPUs (AMD EPYC)."]}}